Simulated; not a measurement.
{"formula": "PrCoIrO6", "space_group": "P312", "property": "magnetic ground state among collinear orders", "method": {"name": "r²SCAN+U (U = 2.3 eV on Co)", "program": "our DFT code", "known_error": "On oxides and halides with a U in our tests, it told rightly whether a magnet has a net moment or is an antiferromagnet in 158 of 184, missed measured ordered moments by 0.3 μB on average, and gave an order to 10 of 11 that really have none. Its competing phases and elements may have used any of our builds. Put on one zero, their energies agreed within 0.13 meV per atom in nine of ten, but about one magnetic run in fifty ended in another state."}, "notes": ["The moments are spins alone, and a site's is that within a sphere whose radius is about 0.4 of its atom's shortest bond. That holds only a third to three quarters of a 4d or 5d ion's spin.", "The values with spin–orbit coupling rest on a further run, with no atom moved and the spins started along c. All the others leave it out. That run, and the one without it on the same k-points, are VASP's in r²SCAN+U, since our DFT code can't add it with our PAW files that hold 4f electrons in the core. VASP's hold them there too.", "Pr is calculated as trivalent, with its 4f electrons held in the core, so their moment and levels are left out. Its PAW file is pslibrary's, regenerated with an added f projector that was set by agreement with VASP.", "Pr's filled 4f level can really lie above the anions' bands, and narrow the gap greatly.", "With spin–orbit coupling a gap in r²SCAN+U is usually too narrow, so it needn't be nearer the real one than the gap without.", "The ground state's values with spin–orbit coupling are our DFT code's without it, plus the changes that VASP finds in r²SCAN+U, since our DFT code can't add it with our PAW files that hold 4f electrons in the core.", "The magnetic orders were compared without spin–orbit coupling, which is strong on Ir, and can change which is lowest."], "caution": "Some of these results are doubtful; see the notes after them.", "values": {"magnetic_order_without_4f_moments": "antiferromagnetic", "net_moment_without_4f_moments_μB_per_formula_unit": 0.0, "site_moments_without_4f_moments_μB": {"Ir": [1.07, -1.07], "O": [0.18, -0.18]}, "with_spin_orbit": {"sizes_of_spin_moments_without_4f_moments_μB": {"Ir": 0.99, "O": 0.17}}, "without_it_on_the_same_k_points": {"sizes_of_spin_moments_without_4f_moments_μB": {"Ir": 1.09, "O": 0.18}}, "list_of_orders": [{"order": "spins opposed in none of the Ir–Ir pairs at 5.04 Å and all at 5.16 Å", "energy_meV_per_magnetic_atom": -25}, {"order": "parallel spins", "energy_meV_per_magnetic_atom": 0}, {"order": "no moments", "energy_meV_per_magnetic_atom": 508}, {"order": "spins opposed in all of the Co–Ir pairs at 2.91 Å, none of the Ir–Ir pairs at 5.04 Å and all at 5.16 Å (2.8 μB on Co)", "energy_meV_per_magnetic_atom": 734}, {"order": "Co opposed to Ir (spins opposed in all of the Co–Ir pairs at 2.91 Å, none of the Ir–Ir pairs at 5.04 Å and none at 5.16 Å) (2.8 μB on Co)", "energy_meV_per_magnetic_atom": 748}]}, "structure": {"cell": {"a": 5.049, "c": 5.153}, "sites": [["Pr", "1a", 0, 0, 0], ["Co", "1d", "1/3", "2/3", 0.5], ["Ir", "1f", "2/3", "1/3", 0.5], ["O", "6l", 0.0034, 0.3718, 0.2952]], "relaxed_in": "r²SCAN+U (U = 2.3 eV on Co)", "starting_structure": "a calculated one from the Alexandria database"}, "ground_state": {"method": "r²SCAN+U", "program": "our DFT code", "energy_above_hull_meV_per_atom": 20}, "notes_on_the_results": {"notes": ["By their coarse meshes of k-points, the list's energies can be several meV off.", "The magnetic order is undecided, since the states that were compared may fill their orbitals differently. The values are for the one that ends lowest. Spins are opposed in 2/3 of the Ir–Ir pairs at 5.05 Å and in all at 5.15 Å. The spins form alternating (101) layers, 3.3 Å apart.", "This is the lowest state found from 16 collinear starts. The list's distances and energies, per Ir, are from rougher runs with fewer k-points, on the structure relaxed from parallel spins. The order that ends lowest has 2/3 of Ir–Ir at 5.04 Å and all at 5.16 Å opposed. With the two compared states relaxed and with the full k-points, this state lies 26 meV per Ir below parallel spins. The order that is lowest in the list ends 2.7 meV per Ir above this one. The list leaves out further states, from +774 up. In the list, the states at 0, +508 and +748 are metals.", "This order drops a symmetry axis through the Ir ions, whose partly filled d level can then take a filling of its orbitals that parallel spins may have missed. So its difference from parallel spins may not be a coupling of the spins, and the order is in doubt.", "The ground state's band edges weren't searched for again with spin–orbit coupling, so its gap with that may be too wide.", "The crystal has moments on Ir, which has no U, and in our tests on such compounds the gap in r²SCAN+U was typically a third of HSE06's."]}}